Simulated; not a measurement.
{"formula": "C5H4AgN2O6Re", "space_group": "P2_1/c", "property": "Bader charges", "method": {"name": "r²SCAN+rVV10, with Bader's analysis of the density", "program": "our DFT code", "known_error": "In our tests on over 100 crystals, our DFT code's and VASP's mean charges of an element differed by 0.01 e in the median, and by about 0.3 e at most, in perchlorates, where our DFT code's match a calculation with all the electrons."}, "notes": ["Sites are numbered by element in the order of the structure's list, and are given only where an element's atoms differ by 0.05 e or more.", "A Bader charge is not an oxidation state: in a salt it's usually smaller, and in an alloy it also counts how the atoms share the space.", "Our own script averages the atoms' charges, and gives any maximum of the density on a bond between two like atoms of a non-metal or metalloid to those atoms.", "The values leave out spin–orbit coupling.", "The remaining notes are on the crystal's structure and ground state.", "r²SCAN+rVV10 puts Cu's and Ag's filled d levels too high, so such a compound's gap is typically 0.6 to 1.1 eV too narrow, and can close."], "structure": {"cell": {"a": 5.795, "b": 11.776, "c": 14.517, "beta": 110.69}, "sites": [["Ag", "4e", 0.1725, 0.2432, 0.2018], ["Re", "4e", 0.3307, 0.5468, 0.8027], ["C", "4e", 0.0247, 0.7037, 0.028], ["C", "4e", 0.0287, 0.7019, 0.1245], ["C", "4e", 0.3225, 0.1908, 0.9218], ["C", "4e", 0.3264, 0.1896, 0.0179], ["C", "4e", 0.4743, 0.6314, 0.4012], ["O", "4e", 0.0654, 0.0199, 0.2233], ["O", "4e", 0.2455, 0.6489, 0.8702], ["O", "4e", 0.3023, 0.5864, 0.4295], ["O", "4e", 0.4753, 0.6273, 0.3175], ["O", "4e", 0.483, 0.5508, 0.1172], ["O", "4e", 0.4875, 0.6144, 0.7369], ["N", "4e", 0.1441, 0.2448, 0.8505], ["N", "4e", 0.152, 0.242, 0.0429], ["H", "4e", 0.1658, 0.6609, 0.0082], ["H", "4e", 0.1732, 0.6575, 0.1817], ["H", "4e", 0.1675, 0.5553, 0.3702], ["H", "4e", 0.4619, 0.1479, 0.901]], "relaxed_in": "r²SCAN+rVV10", "starting_structure": "a measured one from the Crystallography Open Database"}, "values": {"mean_charges_e": {"Ag": 0.72, "Re": 2.92, "C": 0.79, "O": -1.04, "N": -1.27, "H": 0.29}, "charges_of_unlike_sites_e": {"C1": 0.56, "C2": 0.54, "C3": 0.58, "C4": 0.56, "C5": 1.72, "O1": -1.01, "O2": -0.94, "O3": -1.22, "O4": -1.22, "O5": -0.9, "O6": -0.94, "H1": 0.17, "H2": 0.18, "H3": 0.66, "H4": 0.16}, "mean_basin_volumes_Å3": {"Ag": 19.6, "Re": 11.8, "C": 8.6, "O": 17.1, "N": 13.3, "H": 4.1}}, "ground_state": {"method": "r²SCAN+rVV10", "program": "our DFT code", "energy_above_hull_meV_per_atom": 213, "magnetic_order": "none"}, "notes_on_the_results": {"notes": ["The basins leave out 5% of the cell, where the density is under 0.001 electrons per bohr³."]}, "run_times": {"this_property": ["Our DFT code, r²SCAN+rVV10 single point with Bader charges (76 atoms, 48 k-points): 1.8 min on 16 vCPUs (Intel Xeon)."]}}